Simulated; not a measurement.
{"formula": "Sr3Mn2PuO9", "space_group": "P-3m1", "property": "altermagnetism and spin splitting", "method": {"name": "r²SCAN+U (U = 1.7 eV on Mn and 1 eV on Pu)", "program": "dft", "known_error": "Its classing of a given order agreed with a second analysis for all 137 antiferromagnets in our tests, so it is as sure as the calculated order and structure."}, "notes": ["These values belong to the calculated collinear order, which may well not be the real one, and another order would have others.", "The values leave out spin–orbit coupling.", "The remaining notes are on the crystal's structure and ground state.", "The moments on plutonium are the spins alone, without the orbital moment, which opposes the spin and is usually as large or larger. The real moments on plutonium, and their order, may be quite different, or they may vanish.", "In our tests on oxides, the gap in r²SCAN with a U missed measured ones by 0.5 eV on average, and was about as often too wide as too narrow.", "r²SCAN+U can choose the wrong magnetic order, or give one to a crystal that really has none."], "caution": "The crystal's structure or ground state is in some doubt; see the notes after the results.", "structure": {"cell": {"a": 5.591, "c": 7.052}, "sites": [["Sr", "1a", 0, 0, 0], ["Sr", "2d", "1/3", "2/3", 0.2929], ["Mn", "2d", "1/3", "2/3", 0.8422], ["Pu", "1b", 0, 0, 0.5], ["O", "3e", 0.5, 0, 0], ["O", "6i", 0.1759, 0.8241, 0.687]], "relaxed_in": "r²SCAN+U (U = 1.7 eV on Mn and 1 eV on Pu)", "starting_structure": "a calculated one from the Alexandria database"}, "values": {"is_altermagnet": false, "largest_spin_moment_within_a_sphere_μB": 3.3}, "ground_state": {"method": "r²SCAN+U", "program": "dft", "energy_above_hull_meV_per_atom": 70, "magnetic_order": "antiferromagnetic"}, "notes_on_the_results": {"notes": ["In the calculated order, spins are opposed in 1/3 of the Mn–Mn pairs at 3.92 Å and in 1/3 of the Mn–Pu pairs at 4.03 Å. The real crystal's pattern can be another.", "It isn't an altermagnet, since a translation takes one spin's atoms to the other's, which makes the two spins' bands the same at every k-point. None of the orders that were searched is one.", "The remaining notes are on the crystal's structure and ground state.", "An order of the f orbitals strains the crystal by up to 0.3% and shifts atoms by up to 0.05 Å, which is averaged out in the structure that is given."]}}